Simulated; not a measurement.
{"material": "amorphous Si₅₂H₂₅C₂₃ at 2.187 g/cm³", "nominal_atomic_percent": {"C": 23.0, "H": 25.0, "Si": 52.0}, "how_its_cells_were_made": "Learned potentials (NEPs) cooled 6 melts of about 120 atoms (starting temperature 2800 to 3100 K) at 6.1 to 27 K/ps, at the stated density. Of several coolings of each, the amorphous one of lowest energy was annealed by the learned potential PET-MAD. The amorphous ones were 1 from NEP89 and 5 from the NEP fitted to PBEsol. VASP, in r²SCAN+rVV10 without spin, then relaxed each glass's atoms at 0 K. Springs hindered gas molecules from forming while it was hot. The density is an input. So fast a quench leaves far more dangling bonds than a real film has, and the composition may really crystallise or unmix.", "remarks": ["Some of these results are doubtful; see the notes after them."], "cell": "Number 4 of 6. One cell's values scatter about the glass's.", "atoms_in_the_cell": {"C": 28, "H": 30, "Si": 62}, "structure": {"method": "A learned potential's quench, last relaxed in r²SCAN+rVV10 by our DFT code.", "cubic_cell_side_angstrom": 11.697, "positions_angstrom": {"C": [[8.52, 7.8, 6.32], [6.86, 10.49, 6.82], [1.1, 7.69, 3.32], [2.3, 0.76, 9.62], [1.0, 3.47, 8.74], [11.53, 8.16, 6.03], [10.62, 5.74, 4.58], [3.83, 10.27, 7.94], [9.59, 3.91, 9.32], [10.87, 5.97, 7.62], [4.06, 11.24, 5.14], [3.93, 6.27, 3.73], [1.67, 5.64, 5.93], [5.54, 8.43, 5.01], [2.64, 8.52, 5.68], [8.37, 1.66, 7.52], [0.94, 10.68, 4.63], [0.84, 10.35, 7.75], [8.35, 4.64, 6.54], [0.92, 9.96, 10.74], [11.15, 1.28, 8.65], [11.11, 3.31, 6.49], [3.43, 9.75, 2.95], [4.95, 1.3, 7.6], [9.94, 10.77, 6.46], [2.03, 1.12, 6.72], [10.39, 8.58, 8.81], [1.81, 7.7, 8.48]], "H": [[9.97, 3.41, 3.29], [1.79, 0.24, 0.61], [8.03, 0.49, 5.11], [6.44, 2.85, 5.99], [8.93, 2.47, 4.96], [8.7, 5.37, 2.64], [5.89, 10.93, 3.01], [6.67, 6.68, 3.22], [4.02, 2.16, 5.21], [0.24, 10.81, 10.5], [4.53, 3.84, 4.14], [0.78, 3.74, 4.12], [8.45, 9.79, 1.05], [10.79, 1.04, 4.71], [7.91, 9.71, 4.34], [10.11, 8.26, 3.64], [6.4, 3.47, 8.31], [6.95, 6.8, 10.83], [2.2, 1.28, 3.96], [3.07, 2.58, 2.86], [4.48, 8.55, 10.02], [9.8, 11.03, 9.05], [8.34, 7.12, 1.03], [5.83, 2.43, 3.37], [7.08, 4.85, 9.41], [0.74, 10.02, 1.88], [0.25, 2.09, 1.4], [10.03, 10.68, 3.66], [5.2, 9.54, 0.8], [4.13, 0.83, 2.54]], "Si": [[4.3, 5.47, 8.63], [0.71, 6.81, 7.09], [8.8, 1.07, 11.39], [2.26, 0.3, 5.06], [4.8, 11.51, 11.06], [10.82, 11.25, 4.78], [5.18, 7.26, 6.58], [1.6, 9.55, 3.24], [3.89, 5.45, 1.96], [0.24, 4.55, 5.26], [3.33, 8.47, 7.44], [11.64, 9.29, 0.52], [3.13, 3.24, 1.53], [10.06, 4.87, 2.98], [4.68, 5.06, 5.03], [9.15, 9.71, 9.63], [9.27, 2.97, 6.31], [4.35, 8.68, 1.68], [4.48, 11.31, 3.29], [6.56, 2.24, 7.51], [3.97, 9.41, 4.8], [9.51, 6.07, 6.11], [7.23, 9.07, 5.5], [3.18, 4.63, 6.73], [1.07, 9.48, 6.03], [2.38, 6.93, 4.61], [4.28, 3.61, 10.03], [6.53, 1.08, 0.39], [11.21, 7.5, 4.3], [6.17, 4.82, 1.46], [0.83, 1.96, 9.87], [2.99, 7.12, 0.48], [2.29, 11.46, 8.06], [11.37, 5.05, 0.97], [11.07, 4.24, 8.19], [0.84, 7.17, 1.44], [0.99, 3.05, 0.49], [7.03, 9.5, 8.48], [2.12, 4.39, 9.88], [0.6, 2.2, 7.36], [8.21, 1.39, 2.06], [4.94, 9.86, 9.46], [7.2, 7.31, 7.71], [2.64, 6.62, 9.81], [5.39, 7.44, 3.42], [10.0, 6.74, 9.08], [6.94, 4.32, 5.3], [10.99, 11.34, 7.87], [10.0, 8.83, 6.88], [4.15, 1.38, 9.42], [5.22, 3.05, 0.35], [7.76, 6.04, 0.16], [8.16, 5.23, 8.47], [8.28, 0.0, 6.5], [0.61, 9.04, 9.07], [2.38, 11.28, 11.1], [3.55, 2.25, 6.62], [7.03, 3.28, 3.05], [9.78, 5.16, 10.82], [5.02, 11.25, 6.78], [9.47, 10.42, 0.16], [9.42, 2.02, 9.17]]}}, "density": {"method": "It's an input.", "g_per_cm3": 2.19}, "pressure": {"method": "The static pressure at that density, in r²SCAN+rVV10 by our DFT code.", "known_error": "It was within 1.5 GPa of VASP's in 19 films. It depends on the quench, and isn't a prediction of a deposited film's stress.", "gpa": -3.0}, "thermal_conductivity": {"method": "Calculated by the harmonic theory of Allen and Feldman, in r²SCAN+rVV10 without spin, by our plane-wave PAW DFT code. That relaxed the cell's atoms again at its volume, to 0.003 eV/Å, and found its force constants by perturbation theory, at 500 eV and the k-point (¼, ¼, ¼). They were interpolated to 4×4×4 wavevectors, with the long-ranged forces of the Born charges. A mode's diffusivity sums its couplings to the others by the heat flux, and we gave that sum's delta function a Gaussian's standard deviation of 1.4 meV, which is four spacings of the lower half of the modes. The modes have Bose–Einstein statistics, and the structure is frozen at every temperature. Anharmonicity, the long free paths of sound waves, any electrons' heat and a film's interfaces are left out.", "known_error": "It failed its check, and can read far too low. For 17 films of silicon nitride, silicon and carbon at room temperature, it gave a median 0.7 of the measured value, and 0.4 to 1.0 for eight in ten. It told them apart no better than one constant does. Hydrogenated silicon came out at a third of the measured value, and a bulk diamond-like carbon at under a tenth. Three carbon films read 0.8 to 1.5 at room temperature, and 0.4 to 0.9 at 100 K.", "cautions": ["Some of these results are doubtful; see the notes after them."], "at_300_k_w_per_m_k": 0.691, "along_x_y_and_z_at_300_k_w_per_m_k": [0.767, 0.779, 0.526], "by_temperature_w_per_m_k": {"100 K": 0.328, "150 K": 0.475, "200 K": 0.575, "250 K": 0.643, "300 K": 0.691, "400 K": 0.749, "500 K": 0.782, "600 K": 0.802}, "notes_on_the_results": {"cautions": ["In this cell, halving or doubling the Gaussian changes the value at 100 K by 13%."]}}, "dielectric_response": {"method": "Perturbation theory in r²SCAN+rVV10 by our DFT code, on a shifted 2×2×2 mesh, with the ions' part from the harmonic modes at Γ. One soft mode can dominate that part in a cell.", "known_error": "These weren't checked against measurements, and defect levels in a quenched cell's gap can inflate them. In 16 cells the electronic constant was a median 7% above that of a method in VASP, and the static one 11%. In this cell, the program warned that the k-points may be too few for this response.", "electronic_dielectric_constant": 11.0, "static_dielectric_constant": 15.1, "mean_born_charges_e": {"C": -2.74, "H": -0.61, "Si": 1.53}}, "notes_on_the_results": {"remarks": ["The cells together hold free molecules, which a real film might lose: 1 CH4."]}, "run_times": ["r²SCAN+rVV10 relaxation, perturbation theory with a field and Allen–Feldman sums in our DFT code (120 atoms): 1,011 s on 16 vCPUs (AMD EPYC)."]}